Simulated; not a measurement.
{"step": "CHC* + O* → C2* + OH*", "face": "W(110)", "about": "Part of a network of reactions for the thermal atomic layer deposition of W on itself. The slab was cut from the crystal at rev-vdW-DF2's lattice (a = 3.172 Å), and is 6.7 Å thick, with its lowest 50% of atoms held. In rev-vdW-DF2's tests of this slab with Cl, CO and an adatom, a finer k-mesh than the energies' moved an energy of adsorption by up to 0.04 eV (2.1%), a wider cell (where the site was the same) by 0.010 eV (0.5%), and more held layers by 0.02 eV (0.8%), where the percentages are of those energies' mean size.", "method": "Plane-wave PAW DFT in our DFT code. rev-vdW-DF2 made the structures and vibrations, from starts that learned potentials proposed, and r²SCAN+rVV10, optB88-vdW and RPBE are single points on those structures. optB88-vdW is close kin to rev-vdW-DF2, so their agreement shows little, and RPBE has no dispersion, so it binds large fragments too weakly. A star marks what is adsorbed. Each fragment is alone in its cell on a clean face, where a film that grows is crowded and rough. Energies are electronic, with no zero-point energy unless they say so. The slab is W64, with its lowest 32 atoms held, in a cell of 1.14 nm² by 22.5 Å, with a dipole correction. Its k-mesh is 3×3 for structures and 3×3 for energies, which are extrapolated from a Gaussian smearing of 0.2 eV. Each energy had a search for lower electronic states. rev-vdW-DF2's also tested for a magnet, and the other methods have spin only where it found one. Wavenumbers are with the slab held still, so by the reduced mass the stretch of a bond to one of its atoms is too low, by up to about half where that atom is much the lighter. Reactants and products are each at their lowest found, and apart, from runs that aren't among those timed here. Atoms count as bonded within 1.22 times the sum of their covalent radii plus 0.1 Å, and hollows of different stacking aren't told apart.", "search": "The learned potential PET-MAD began 18 scans and 40 guesses with the bonds half made, and refined the lowest, which it also tried at 24 other places. Another learned potential climbed from 32 copies of the lowest tops. DFT tried 2 of the lowest paths, and a lower one may exist. Moves between sites and conformers are taken to be faster than the step. One calculator jumped between all these structures, which is the likely cause of any warning on its trajectory's energy.", "known_errors": ["Against 15 barriers of small molecules on Ru, Rh, Ir and NiAl, derived from measurements (three are those of functionals that match molecular beams, one of them RPBE), the mean absolute error was 0.41 eV (46% of the mean size) in rev-vdW-DF2, 0.50 (55%) in r²SCAN+rVV10, 0.35 (39%) in optB88-vdW and 0.16 (18%) in RPBE. On average rev-vdW-DF2 put the 7 from the gas 0.56 eV (77%) too low, the 5 splittings on the surface 0.29 eV (31%) too low and the 3 recombinations 0.28 eV (22%) too high. In rev-vdW-DF2, 29 differences between them of over 0.2 eV (0.87 on average) were 58% off, and 86% had the right sign. So rev-vdW-DF2 missed our pass mark (0.2 eV and 25%, with differences under 50% off and 85% right in sign). RPBE met it. Trends between faces are barely tested. No measured case had a halogen, a precursor or a large ligand, or was on Mo or a silicide.", "A random 162 steps were searched again on PET-MAD alone, about three times as hard and from another seed. In rev-vdW-DF2 its top was over 0.1 eV lower (about 14% of a typical barrier) in 24, and that much higher in 11. Only 10 of the lower ones were converged saddles that lead to the products, and those were at most 0.5 eV lower.", "As a test of the program alone, VASP made r²SCAN+rVV10 single points on the same structures for 1099 steps of smaller fragments without spin. Its barriers differed from our DFT code's by a mean 0.004 eV (0.6% of their mean size), and by at most 0.03."], "outcome": "The top is a saddle that was converged on DFT's forces, with a negative curvature along its mode. DFT relaxations from its two sides gave the structures before and after it. Those could stop at 0.05 eV/Å, so either may be a shelf and no true minimum.", "top_above_the_reactants_eV": {"rev-vdW-DF2": 1.83, "r²SCAN+rVV10": 1.94, "optB88-vdW": 1.9, "RPBE": 1.91, "range": "0.11 eV, 6% of their mean size (0.11 eV without RPBE)"}, "reaction_energy_eV": {"rev-vdW-DF2": 1.13, "r²SCAN+rVV10": 1.13, "optB88-vdW": 1.14, "RPBE": 1.17, "range": "0.04 eV, 4% of their mean size (0.01 eV without RPBE)", "signs": "agree"}, "rates": {"about": "By transition-state theory, at kT/h over the highest in free energy of the top and the two sides, with no tunnelling, diffusion or count of equivalent paths. Where two fragments meet, a constant is per site, and is to be multiplied by both coverages. The adsorbate's atoms vibrate harmonically on a rigid slab, with imaginary modes and those under 50 cm⁻¹ raised to that, which understates the entropy of what is loosely bound.", "°C": [200, 300, 400], "forward": {"rev-vdW-DF2_zero_point_change_to_the_top_eV": -0.14, "rev-vdW-DF2_prefactor_over_the_top_at_300_°C_per_s": "9.7e+12", "log10_rate_constant_per_s": {"rev-vdW-DF2": [-5.1, -1.9, 0.4], "r²SCAN+rVV10": [-6.2, -2.8, -0.4], "optB88-vdW": [-5.8, -2.5, -0.1], "RPBE": [-5.9, -2.6, -0.2], "range": [1.1, 0.9, 0.8], "range_without_RPBE": [1.1, 0.9, 0.8]}}, "backward": {"rev-vdW-DF2_zero_point_change_to_the_top_eV": -0.15, "rev-vdW-DF2_prefactor_over_the_top_at_300_°C_per_s": "6.1e+12", "log10_rate_constant_per_s": {"rev-vdW-DF2": [6.9, 8.0, 8.7], "r²SCAN+rVV10": [5.8, 7.1, 8.0], "optB88-vdW": [6.3, 7.4, 8.3], "RPBE": [6.5, 7.7, 8.4], "range": [1.1, 0.9, 0.7], "range_without_RPBE": [1.1, 0.9, 0.7]}}}, "in_rev-vdW-DF2": {"apart": {"CHC*": "C to 3 W (×2)", "O*": "O to 3 W", "C2*": "C to 3 W (×2)", "OH*": "O to 3 W"}, "along_the_path": {"before": {"eV_against_the_top_on_the_structures_mesh": -1.79, "parting_C2–H3_Å": 1.1, "forming_H3–O4_Å": 2.85, "bonded": "C to 3 W (×2); O to 3 W"}, "top": {"eV_against_the_top_on_the_structures_mesh": 0.0, "parting_C2–H3_Å": 1.52, "forming_H3–O4_Å": 1.27, "bonded": "C to 3 W (×2); H to 1 W; O to 3 W"}, "after": {"eV_against_the_top_on_the_structures_mesh": -0.63, "parting_C2–H3_Å": 2.9, "forming_H3–O4_Å": 0.98, "bonded": "C to 3 W (×2); O to 2 W"}}, "at_the_top": {"bonds_to_the_slab_Å": {"C1–W(s)": [2.06, 2.2, 2.22], "C2–W(s)": [2.11, 2.25, 2.29], "H3–W(s)": [2.06], "O4–W(s)": [2.11, 2.13, 2.26]}, "own_bonds_Å": {"C1–C2": 1.38}, "bader_charge_e": -2.32, "bader_charges_e": {"C1": -0.78, "C2": -0.84, "H3": 0.44, "O4": -1.14}, "work_function_eV": {"clean": 5.02, "with_it": 5.04}, "d_band_centre_of_the_bonded_atoms_when_clean_eV": 0.0, "largest_move_of_a_slab_atom_Å": 0.13, "wavenumbers_cm-1": "1619i 304 339 371 445 449 462 484 574 885 1254 1391", "structure_Å": "C1 0.00 0.00 1.37; C2 1.09 -0.84 1.41; H3 1.58 -2.23 1.79; O4 1.97 -3.37 1.39; W(s) -0.45 -1.65 -0.02; W(s) -1.30 0.98 0.12; W(s) 1.51 0.93 0.03; W(s) 2.49 -1.63 0.04; W(s) 0.56 -4.22 0.07; W(s) 3.37 -4.26 0.06"}}, "run_times": ["a search for a fragment's poses with the learned potential PET-MAD (67 atoms): 76 s on 16 vCPUs (AMD EPYC).", "a search for a step's saddles with the learned potential PET-MAD (68 atoms): 299 s on 16 vCPUs (Intel Xeon).", "rev-vdW-DF2 search for a saddle and its ends in our DFT code, with the learned potential PET-MAD choosing the steps (68 atoms): 757 s on 16 vCPUs (AMD EPYC).", "rev-vdW-DF2 relaxation of a slab in our DFT code (64 atoms): 78 s on 16 vCPUs (Intel Xeon).", "rev-vdW-DF2 single point on a slab in our DFT code, with a search for lower electronic states, 3 runs (64 to 68 atoms): 35 to 337 s each on 16 vCPUs (AMD EPYC).", "r²SCAN+rVV10 single point on a slab in our DFT code, with a search for lower electronic states, 2 runs (64 to 68 atoms): 196 to 230 s each on 16 vCPUs (Intel Xeon).", "optB88-vdW single point on a slab in our DFT code, with a search for lower electronic states, 2 runs (64 to 68 atoms): 53 to 75 s each on 16 vCPUs (AMD EPYC).", "RPBE single point on a slab in our DFT code, with a search for lower electronic states, 2 runs (64 to 68 atoms): 36 to 52 s each on 16 vCPUs (AMD EPYC, Intel Xeon).", "searches for saddles and their ends with a learned potential, and not DFT (68 atoms): 9 s on one shared H100.", "rev-vdW-DF2 force constants of an adsorbate by finite differences in our DFT code (68 atoms): 932 s on 16 vCPUs (Intel Xeon)."]}